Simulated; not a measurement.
{"formula": "Fe2P", "space_group": "P-62m", "property": "the elastic constants, and the bulk, shear and Young's moduli", "method": {"name": "small strains, starting from the crystal as relaxed in MS2", "program": "VASP 6.6.1", "run_in": "MS2", "as_run": ["VASP strained the relaxed crystal, in MS2."], "in_general": "The cell is strained slightly along each independent direction, its atoms are relaxed, and the elastic constants are read from the stresses, in the ground state's own method and magnetic order. The moduli are Hill's means for a dense polycrystal at 0 K. They say how a perfect crystal gives at first, and nothing of when it yields or breaks. Our DFT code, VASP or ABINIT gives the forces and stresses, and our own scripts fit the constants to them. Outside our DFT code they also relax the atoms, and they correct VASP's stress for its cutoff.", "caveats": ["In our tests on magnetic metals, MS2's runs in VASP on one structure settled in states up to 0.17 eV per atom apart."]}, "notes": ["VASP strained the relaxed crystal, in MS2."], "values": {"bulk_modulus_in_GPa": 218, "shear_modulus_in_GPa": 126, "Young's_modulus_in_GPa": 316}, "structure": {"cell": {"a": 5.75, "c": 3.41}, "sites": [["Fe", "3f", 0.415, 0, 0], ["Fe", "3g", 0.743, 0, 0.5], ["P", "1a", 0, 0, 0], ["P", "2d", "1/3", "2/3", 0.5]], "relaxed_in": "MS2", "starting_structure": "a measured one from the Crystallography Open Database"}, "notes_on_the_results": {"notes": ["Elastic constants in GPa (atoms relaxed under strains of about 2%, x along a and y in the plane of a and b, averaged over magnetic domains): C₁₁ = 372, C₁₂ = 138, C₁₃ = 147, C₃₃ = 349, C₄₄ = 149.", "A polycrystal, by Hill's mean: bulk modulus 218 GPa, shear modulus 126 GPa, Young's modulus 316 GPa, Poisson's ratio 0.26."]}, "run_times": {"this_calculation": ["The learned potential PET-OMat, finite-difference Hessian to precondition DFT's relaxation, 7 runs (18 atoms): 10 to 13 s each on 4 vCPUs (Intel Xeon), summing to 84 s.", "VASP, MS2 relaxation in a fixed cell for the elastic constants, 7 runs (18 atoms, 1,020 k-points, spin-polarised): from 2.4 h (10 steps) to 8.5 h (5 steps) on 32 vCPUs, summing to 38 h.", "Together these used 1228 vCPU-hours."]}}